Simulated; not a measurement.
{"formula": "Sc3Cu4Ge2Si2", "space_group": "Immm", "property": "plasma frequency and Fermi velocity", "method": {"name": "r²SCAN", "program": "The DFT code and BoltzTraP2 26.3.1", "known_error": "In our tests on 28 metals, its plasma frequencies missed the measured ones by 13% in the median and were mostly too high, most of all in the magnets Fe and FeSn, at 1.7 and 2.6 times the measured."}, "notes": ["BoltzTraP2 interpolated the bands from 520 irreducible k-points. The sums over the Fermi surface are at 300 K, without spin–orbit coupling. The plasma frequency is Drude's, unscreened. All electrons are taken to have one mean free path λ, which isn't calculated. Correlations that make electrons heavier are left out."], "structure": {"cell": {"a": 3.954, "b": 6.444, "c": 13.167}, "sites": [["Sc", "2a", 0, 0, 0], ["Sc", "4j", 0.5, 0, 0.3726], ["Cu", "8l", 0, 0.3061, 0.3232], ["Ge", "4h", 0, 0.1948, 0.5], ["Si", "4i", 0, 0, 0.2166]], "relaxed_in": "r²SCAN", "starting_structure": "a calculated one from the Open Quantum Materials Database"}, "values": {"plasma_frequency_eV": 3.16, "rms_fermi_velocity_1e5_m_per_s": 5.78, "resistivity_times_mean_free_path_1e-16_ohm_m2": 30.2, "lowest_plasma_frequency_eV": 2.34, "highest_plasma_frequency_eV": 3.76, "resistivity_times_mean_free_path_along_best_axis_1e-16_ohm_m2": 23.9, "resistivity_times_mean_free_path_along_worst_axis_1e-16_ohm_m2": 52.8}, "ground_state": {"method": "r²SCAN", "program": "dft", "energy_above_hull_meV_per_atom": 0, "magnetic_order": "none"}, "notes_on_the_results": {"notes": ["The plasma frequency is 3.76 eV along a, 3.21 along b and 2.34 along c, with a root mean square of 3.16. On their own k-mesh, these sums have 0.17 states per eV and atom at the Fermi level.", "The resistivity times λ is 23.9 × 10⁻¹⁶ Ω m² along a, 25.9 along b and 52.8 along c, with a harmonic mean of 30.2."]}, "run_times": {"this_property": ["r²SCAN single point with band energies (11 atoms, 240 k-points, bands at 77 k-points): 19 s on 4 vCPUs (AMD EPYC).", "r²SCAN single point with band energies, 4 runs (11 atoms, 240 k-points): from 12 s (bands at 210 k-points) to 18 s (bands at 520 k-points) on 16 vCPUs (AMD EPYC), summing to 59 s.", "BoltzTraP2, band interpolation and Boltzmann transport, 3 runs (11 atoms, 4 bands): from 5 s (77 irreducible k-points) to 7 s (520 irreducible k-points) on 4 vCPUs (AMD EPYC), summing to 19 s.", "Together these used 18 vCPU-minutes."]}}